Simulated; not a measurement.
{"formula": "GeS2", "space_group": "P4_2/nmc", "property": "point defect", "of": {"defect": "Ga on Ge's site"}, "method": {"name": "r²SCAN+rVV10 supercell at one k-point, searched from several starting structures in PBEsol, corrected for its size, and set against HSE06's band edges", "program": "VASP 6.6.1, with our DFT code for the band edges and the permittivity, and pydefect 0.10.1 for the correction", "known_error": "Twenty-four acceptors' levels were 0.26 eV from measured ones on average, and mostly too deep, and localised holes were up to 0.8 eV too deep; formation energies were 0.5 eV off for Schottky and Frenkel pairs, nearly all in halides, and a like calculation of neutral oxygen vacancies was 0.8 eV off."}, "notes": ["Charges from +1 to −1 were calculated, in a supercell of 48 atoms whose images lie 9.8 Å apart. There, at one mean-value k-point, away from Γ, VASP relaxed nine defect structures with PBEsol, and then, with r²SCAN+rVV10, the best at each charge that the defect held. A relaxation stops, often at its first step in the second functional, once it is predicted to gain under 4 meV more in the first or 8 meV in the second, and that gain is counted. One that runs out of steps may have up to 50 meV left. The size correction (after Kumagai and Oba) uses a static permittivity of 5.2 to 10.1 by axis.", "The remaining notes are on the crystal's structure and ground state.", "A real form can lie above another if it is made at high pressure or temperature. DFT can also misrank two forms, as r²SCAN puts rutile above anatase, and hcp Co above bcc.", "The gap in r²SCAN+rVV10 is typically 20 to 30% too narrow, by our tests."], "caution": "Some of these results are doubtful; see the notes after them.", "structure": {"origin_choice": 2, "cell": {"a": 3.476, "c": 11.006}, "sites": [["Ge", "2a", 0.75, 0.25, 0.75], ["S", "4d", 0.25, 0.25, 0.1221]], "relaxed_in": "r²SCAN+rVV10", "starting_structure": "a calculated one from the Materials Project"}, "values": {"host_band_gap_eV": 2.26, "stable_charges": [0, -1], "further_charges_may_be_stable": true, "transition_levels": [{"charges": "0/-1", "above_valence_band_eV": 0.8, "below_conduction_band_eV": 1.46, "kind": "hole localised at the defect"}], "formation_energy_with_fermi_level_at_valence_band_top_eV": {"+1": 0.79, "0": 0.62, "-1": 1.41}, "formation_energy_with_fermi_level_in_mid_gap_eV": 0.28, "growth_for_these_energies": {"favours_the_defect": "most", "chemical_potentials_from_elements_at_0_K_eV": {"Ga": -2.04, "Ge": -1.12}, "in_equilibrium_with": ["elemental S", "solid Ga₂S₃ from the Materials Project"]}, "unpaired_electrons": {"0": 1, "-1": 0}}, "ground_state": {"method": "r²SCAN+rVV10", "program": "our DFT code", "energy_above_hull_meV_per_atom": 26, "magnetic_order": "none"}, "notes_on_the_results": {"notes": ["Aligned by the mean electrostatic potential, HSE06's valence-band top lies 0.46 eV below r²SCAN+rVV10's, and its conduction-band bottom 0.25 eV above r²SCAN+rVV10's, whose gap is 1.56 eV with the supercell's settings. Unless it is said below, a deep level stays put while those edges move, so its depth changes by that edge's shift.", "At the level (0/−1) the hole is localised on a pair of S that were 3.49 Å apart. Its energy is taken from the orbital that it empties, in the distorted cell with that orbital filled, since r²SCAN would spread it out, and moves with the valence-band top from r²SCAN to HSE06. In our tests holes that spread this far over their neighbours came out 0.2 to 0.3 eV too deep in a cell of the usual size. It isn't known whether the defect can turn positive, since no starting structure put a second hole into the first one's distortion.", "At a charge of −1, it has 4 S at 2.29 Å, where Ge had 4 S at 2.24 Å. At a charge of 0 the defect has the localised hole. It is shared by two S, which close from 3.49 to 3.33 Å and hold 39% and 17% of its orbital.", "The following capture's numbers are only for information, and aren't settled, since the carrier is loosely trapped, and in GaN such a one's emission came out 0.8 eV too low. At a charge of 0 the defect can capture an electron from the conduction-band bottom, which frees 1.47 eV. The atoms then move, by 2.3 amu^½ Å in mass-weighted distance, and give 0.31 eV to phonons, so the emission peaks at 1.16 eV. Of that relaxation, 0.11 eV is the correction for the cell's size, mostly for the ions' polarisation beyond it. The motion and its forces are only those within the cell. By the forces that set off that motion, the phonons' mean energy is 35 meV, and so the Huang–Rhys factor is 8.7. That makes the band 0.25 eV wide at half its height in the cold, and 0.32 eV at 300 K. The two states' parabolas cross 1.1 eV up, which is the classical barrier to capture without light. Any error in HSE06's gap passes into these energies.", "With the Fermi level less than 0.85 eV below the conduction-band bottom its energy is below zero, so it would form until it had pushed the Fermi level back.", "At a charge of +1, where it isn't stable, the last carriers may be the band's own, which only so small a cell holds near the defect. Only the nearest neighbours are listed, so longer bonds may be left out.", "The remaining notes are on the crystal's structure and ground state.", "The crystal lies 26 meV per atom above another structure of this formula, a measured one (COD 1528803) in space group I-42d, whose strongest bonds, judged by their lengths, form a three-dimensional network."]}, "run_times": {"this_property": ["Our DFT code, r²SCAN single point, 2 runs (6 atoms): 6 s (64 k-points) and 7 s (288 k-points) on 4 vCPUs (AMD EPYC).", "Our DFT code, r²SCAN single point with band energies, 2 runs (6 atoms, 64 k-points): 7 s (bands at 21 k-points) and 8 s (bands at 67 k-points) on 4 vCPUs (AMD EPYC).", "Our DFT code, HSE06 single point with band energies (6 atoms, 98 k-points, bands at 4 k-points): 30 s on 16 vCPUs (AMD EPYC).", "Our DFT code, r²SCAN single point with band energies (6 atoms, 144 k-points, bands at 4 k-points): 6 s on 4 vCPUs (AMD EPYC).", "Our DFT code, r²SCAN DFPT Γ-point phonons, permittivity and Born charges with their ground state (6 atoms, 128 k-points, 432-point k-mesh for the density and further k-points of its own for the field's response): 29 s on 16 vCPUs (AMD EPYC).", "pydefect, finite-size charge corrections, 17 runs: 2 to 4 s each on 4 vCPUs (AMD EPYC), summing to 49 s.", "Its runs, timed or not, include those on the perfect crystal, and any on an element, but not those behind its hull of competing phases."]}}